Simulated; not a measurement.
{"formula": "C12H17N3O3", "space_group": "P-1", "property": "orbital make-up of the electronic states", "method": {"name": "r²SCAN+rVV10, with Löwdin's projections of the states", "program": "our DFT code", "known_error": "In our tests on 61 crystals, our DFT code and VASP agreed within 0.05 eV on a centre and 1 point on a share nine times in ten, but another choice of orbitals often changes a share by 10 to 60% of itself, and typically moves a centre by 0.1 eV, or by 0.3 for an early metal's d and 0.7 for a metal's p."}, "notes": ["Our DFT code projects the states on free atoms' orbitals, made orthogonal by Löwdin's method, and our own script averages over energy, so counts and shares are approximate.", "A shell's centre is the mean energy of the middle 80% of its filled states, over all its element's atoms, and its marks are the means around their 10% and 90% points. Its count includes its share of the bonds, so a formally empty shell has one too.", "Energies are from the valence-band top, and states are counted down to −12 eV. A shell may have gaps between its marks, so its centre is a mean and needn't be a level. Weight in a distant band can pull a mark far out, and the centre too.", "The shares of the highest filled and the lowest empty state are means over any states that are degenerate with them. Those within 0.3 eV can differ, since a flatter band nearby can outweigh that state.", "The rest of the states lies in shells that aren't named, such as most elements' outer s, or in no orbital, as between the atoms.", "The remaining notes are on the crystal's structure and ground state.", "In a crystal of molecules, the gap in r²SCAN+rVV10 was typically 35 to 45% narrower than by G₀W₀ in our tests."], "caution": "Some of these results are doubtful; see the notes after them.", "values": {"filled_shells": {"C 2p": {"electrons_per_atom": 2.8, "centre_eV": -5.09, "lower_mark_eV": -9.1, "upper_mark_eV": -2.0}, "H 1s": {"electrons_per_atom": 0.7, "centre_eV": -5.53, "lower_mark_eV": -10.1, "upper_mark_eV": -2.6}, "O 2p": {"electrons_per_atom": 4.5, "centre_eV": -3.56, "lower_mark_eV": -8.3, "upper_mark_eV": -1.3}, "N 2p": {"electrons_per_atom": 3.1, "centre_eV": -6.29, "lower_mark_eV": -10.2, "upper_mark_eV": -0.9}}, "shares_within_0.3_eV_of_the_valence_band_top_percent": {"C 2p": 45, "N 2p": 37, "O 2p": 11, "H 1s": 5, "the rest": 2}, "shares_within_0.3_eV_of_the_conduction_band_bottom_percent": {"O 2p": 38, "N 2p": 32, "C 2p": 26, "H 1s": 1, "the rest": 3}, "shares_of_the_highest_filled_state_percent": {"C 2p": 45, "N 2p": 37, "O 2p": 11, "H 1s": 4, "the rest": 2}, "shares_of_the_lowest_empty_state_percent": {"O 2p": 38, "N 2p": 30, "C 2p": 27, "H 1s": 1, "the rest": 3}}, "structure": {"cell": {"a": 4.829, "b": 10.752, "c": 11.828, "alpha": 75.87, "beta": 82.61, "gamma": 88.3}, "sites": [["C", "2i", 0.0297, 0.0377, 0.2222], ["C", "2i", 0.111, 0.9897, 0.3453], ["C", "2i", 0.3242, 0.882, 0.3503], ["C", "2i", 0.3038, 0.8054, 0.8727], ["C", "2i", 0.3059, 0.8648, 0.9669], ["C", "2i", 0.3181, 0.398, 0.2892], ["C", "2i", 0.344, 0.2812, 0.9546], ["C", "2i", 0.3493, 0.3462, 0.0432], ["C", "2i", 0.3746, 0.4909, 0.3596], ["C", "2i", 0.3889, 0.8195, 0.474], ["C", "2i", 0.475, 0.6949, 0.8725], ["C", "2i", 0.4787, 0.8223, 0.052], ["H", "2i", 0.0767, 0.0434, 0.5933], ["H", "2i", 0.0777, 0.0392, 0.8007], ["H", "2i", 0.1079, 0.7909, 0.735], ["H", "2i", 0.2173, 0.0623, 0.1581], ["H", "2i", 0.1708, 0.9458, 0.9715], ["H", "2i", 0.2471, 0.8089, 0.3117], ["H", "2i", 0.1966, 0.0696, 0.3726], ["H", "2i", 0.208, 0.7675, 0.5279], ["H", "2i", 0.2174, 0.4289, 0.0453], ["H", "2i", 0.2587, 0.4619, 0.4472], ["H", "2i", 0.2941, 0.584, 0.3158], ["H", "2i", 0.2688, 0.5982, 0.7743], ["H", "2i", 0.4036, 0.4996, 0.6348], ["H", "2i", 0.4492, 0.8909, 0.5183], ["H", "2i", 0.5167, 0.9201, 0.2948], ["H", "2i", 0.4795, 0.8679, 0.1238], ["H", "2i", 0.4388, 0.2483, 0.5283], ["O", "2i", -0.0013, 0.4131, 0.8764], ["O", "2i", 0.0839, 0.3517, 0.2964], ["O", "2i", 0.1597, 0.2659, 0.7887], ["N", "2i", 0.1528, 0.8519, 0.7837], ["N", "2i", 0.1579, 0.3223, 0.8684], ["N", "2i", 0.4605, 0.6278, 0.7845]], "relaxed_in": "r²SCAN+rVV10", "starting_structure": "a measured one from the Crystallography Open Database"}, "ground_state": {"method": "r²SCAN+rVV10", "program": "our DFT code", "energy_above_hull_meV_per_atom": 226, "magnetic_order": "none"}, "notes_on_the_results": {"notes": ["What a shell has below the lowest energy that is counted, as in the 2s bands of N, O and F, is left out, so its count can be short. That limit may run through a band here, so the marks and centres of H 1s and N 2p may depend on it.", "The remaining notes are on the crystal's structure and ground state.", "Its volume ends 7% smaller than in the measured structure from which it began. The calculation leaves out thermal and zero-point expansion."]}, "run_times": {"this_property": ["Our DFT code, r²SCAN+rVV10 single point with density of states (70 atoms, 54 k-points, 360-point k-mesh for the density of states): 2.9 min on 16 vCPUs (AMD EPYC)."]}}